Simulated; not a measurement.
{"formula": "YGaF6", "space_group": "C2/m", "property": "spin–orbit splittings at the band edges", "method": {"name": "r²SCAN with spin–orbit coupling", "program": "dft", "known_error": "In our tests on 11 semiconductors with no atom heavier than tellurium, r²SCAN's split-off energies were typically 5% under the measured ones (in Carrier and Wei, arXiv:cond-mat/0403409), while its gaps are usually too narrow, and its spin splittings have had only one test against measurement (Sakano et al., arXiv:1205.3005)."}, "notes": ["The bands, and so the gap, were made self-consistent with spin–orbit coupling, with no atom moved.", "The crystal has an inversion, which with time reversal keeps every level twofold, so no band's spins are split.", "Coordinates of k are in the reciprocal axes of the conventional cell.", "The remaining notes are on the crystal's structure and ground state.", "The gap of a halide in r²SCAN+rVV10 is typically 25 to 35% too narrow, by our tests."], "caution": "The crystal's structure or ground state is in some doubt; see the notes after the results.", "structure": {"cell": {"a": 5.285, "b": 7.758, "c": 4.99, "beta": 101.28}, "sites": [["Y", "2a", 0, 0, 0], ["Ga", "2d", 0, 0.5, 0.5], ["F", "4i", 0.2274, 0, 0.6871], ["F", "8j", 0.1848, 0.3395, 0.7541]], "relaxed_in": "r²SCAN+rVV10", "starting_structure": "a calculated one from the Alexandria database"}, "values": {"r²SCAN_gap_without_the_coupling_eV": 7.07, "r²SCAN_gap_with_the_coupling_eV": 7.07, "valence_top_at": "zone-boundary point k = (0, 0, 0.5)", "conduction_bottom_at": "Γ", "valence_spin_splitting_meV": 0, "valence_spin_splitting_coefficient_α_eV_Å": 0, "conduction_spin_splitting_meV": 0, "conduction_spin_splitting_coefficient_α_eV_Å": 0}, "ground_state": {"method": "r²SCAN+rVV10", "program": "dft", "energy_above_hull_meV_per_atom": 119, "magnetic_order": "none"}, "notes_on_the_results": {"notes": ["Without the coupling, neither edge is a threefold level that lies clear of the other bands, so no split-off energy is given.", "The remaining notes are on the crystal's structure and ground state.", "Another structure of this formula, one from Alexandria in space group Fm-3m, lies 41 meV per atom below the crystal."]}, "run_times": {"this_property": ["r²SCAN single point, 2 runs (8 atoms): 8 s (96 k-points) and 12 s (392 k-points) on 4 vCPUs (Intel Xeon).", "r²SCAN single point with band energies, 2 runs (8 atoms, 96 k-points): 11 s (bands at 21 k-points) and 13 s (bands at 189 k-points) on 4 vCPUs (Intel Xeon).", "r²SCAN+SOC single point with band energies (8 atoms, 96 k-points, with a search for the band edges over many further k-points): 7 s on 16 vCPUs (Intel Xeon).", "Together these used 4.8 vCPU-minutes."]}}